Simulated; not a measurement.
{"what": "Modifying a surface, as before an etch: O replaced by 2 F, on fluorinated MgO(111), with 13.1 bridging F per nm²", "coverage": "3 exchanges in the cell, which is 3.3 per nm², or 1/4 for each (1×1) cell of the unreconstructed face", "series": "The coverage changes, through 1, 2, 3, 4 and 6 in the cell.", "method": "Plane-wave PAW DFT in our DFT code, with a smooth cutoff centred on 570 eV, a Γ-centred 2×2 mesh, a dipole correction, and Gaussian smearing of 0.02 eV, extrapolated to zero. Slabs and gases were relaxed in r²SCAN+rVV10. RPBE, rev-vdW-DF2 and HSE06 are single points on the r²SCAN+rVV10 structures and lattice, and of those only rev-vdW-DF2 has dispersion. The cell keeps the untreated lattice, so a modified layer can be strained. Energies have no zero-point, thermal or spin–orbit terms, and none is a barrier. Each slab's energy had a search for lower electronic states, spin-polarised ones included (a lighter one in HSE06). Each gas is the lowest of a few shapes, in each functional's own lowest spin, which needn't be the measured ground state.", "starting_surface": "Mg₃₆F₂₄O₂₄, over 91.5 Å². The slab was cut from the bulk crystal, with 3 layers of Mg, of which the lowest is held. Its outer plane is of F. Its back has the same ending, which is held too.", "search": "Basin hopping with short anneals, on the learned potentials PET-MAD-XS and PET-MAD-S (1.6), which have no spin, tried 7,605 structures, with the added atoms on the surface, in its bonds and beneath it. From the lowest, 200 more were tried on another learned potential. The surface's own atoms could move, but none was added or lost beyond the exchange, which fixes only the net composition. A structure didn't count if a molecule had come off, if two like added atoms had bonded, if one lay among the held atoms, or if it stood over 6 Å above the starting top. DFT calculated 18 of them and relaxed 1, with PET-MAD-S choosing the optimiser's steps. The lowest in this cell needn't be the real surface's form, nor one that it can reach.", "known_errors": "This surface's values haven't been checked against measurements. On elemental metals, r²SCAN+rVV10 overbound 14 measured adatoms by a mean 12% of their bonds (0.41 eV), and RPBE erred by 5%. Against nine measured enthalpies of reactions among main-group gases, the bare electronic energies were off by a mean 2% (0.16 eV) in r²SCAN+rVV10, 8% in RPBE, 5% in rev-vdW-DF2 and 2% in HSE06. Against four of tungsten's fluorides, which also lack spin–orbit coupling, r²SCAN+rVV10 overbound by a mean 7% (0.9 eV). Removal energies haven't been checked against measurements, and aren't etch rates. They can jump by several eV between coverages, with how well the hole heals. Of about 1,600 whose remaining atoms another calculation also reached, a fifth were over 10% lower with the rest in its lowest known form. RPBE's removal energies can be far below the others'. In one test each on Si, TiN and HfO₂, relaxing the slabs in RPBE at its own volume raised them by 1, 5 and 19% (up to 0.65 eV), which closed under a fifth of that difference. A second search, twice as hard and from another seed, ended over 0.05 eV a cell above or below the first in 3 of 78 plain overlayers, and in 33 of 76 rebuilt layers. Those 33 differed by a median 3% of the mean reaction energy (0.04 eV), and four by over 10%. On the same structures and one k-point, VASP differed from our DFT code by a mean 0.7% in both 173 reaction energies (0.01 eV) and 100 removal energies (0.03 eV). Lower structures can still have been missed. A rebuilt layer's shift of levels depends on the structure that its search ended in, which all the methods share. In 76 such layers a second search moved it by a mean 22% (0.24 eV) in r²SCAN+rVV10, and by up to 2 eV, with a change of sign. It moved 78 plain overlayers' shifts by a mean 4%, and seven of those by 0.05 to 0.5 eV.", "lowest_structure_in_r²SCAN+rVV10": "Back bonds broken in the cell, besides those of the atoms that were exchanged: 3. Added atoms that lie beneath a neighbour: 3. Atoms other than H, N, O, S and halogens that lie over 1.2 Å from the starting places that they best match: 3 Mg (up to 2.1 Å; 3 lifted by over 1.5 Å, and at most 2.1).", "reaction_energies_eV (negative is downhill)": [{"reaction": "O(surface) + 2 HF(g) → 2 F(surface) + H₂O(g)", "mean_from_the_starting_surface": {"r²SCAN+rVV10": -1.39, "RPBE": -1.39, "rev-vdW-DF2": -1.34, "HSE06": -1.31}, "methods_on_its_sign": "they agree", "mean_from_2_to_3_in_the_cell": {"r²SCAN+rVV10": -2.57, "RPBE": -1.94, "rev-vdW-DF2": -2.23, "HSE06": -2.26}}, {"reaction": "O(surface) + F₂(g) → 2 F(surface) + 1/2 O₂(g)", "mean_from_the_starting_surface": {"r²SCAN+rVV10": -4.53, "RPBE": -4.43, "rev-vdW-DF2": -4.34, "HSE06": -4.51}, "methods_on_its_sign": "they agree"}], "taking_off_an_atom": {"about": "The energy to take one atom of the surface into the gas, alone or with ligands from within 5 Å. PET-MAD-S ranked up to 12 unlike atoms that have enough within that reach, mostly with only their own and the nearest others, and DFT relaxed what the easiest of those left behind. That had no further search, so each value is an upper bound on its reaction's energy in this cell. A lone atom was taken from a modified site. Bonds and moves are net changes, since a like atom can drop into the hole. Only these products were tried.", "from_this_surface": [{"leaves_as": "MgF₂(g)", "its_unpaired_electrons_in_r²SCAN+rVV10": 0, "energy_eV": {"r²SCAN+rVV10": 4.54, "RPBE": 3.3, "rev-vdW-DF2": 3.98, "HSE06": 3.96}, "methods_on_the_sign": "they agree", "bonds_cut": {"Mg–F": 5}, "its_ligands": "It had 2 of its 2 ligands already.", "atoms_tried": 4, "largest_move_of_the_rest_Å": 0.8}]}, "the_modified_layer": {"about": "All in r²SCAN+rVV10, as means over each group. For the surface's own atoms, two numbers are the values before and after the modification. Bonds are judged by distance. A back bond joins two of the starting surface's atoms, other than H and terminal groups, and counts as broken once it's 25% longer or another atom has gone into it. ICOHP (more negative for a stronger covalent bond, and not a bond energy) and the bond order ICOBI come from our DFT code's own, still provisional projection, and compare only between bonds of the same elements. Bader's charges are left out where their basins are in doubt. Löwdin's depend on the projection, and show only trends.", "added_atoms": [{"atoms": "3 F, bonded to 4 Mg, with at least one of those over 0.6 Å above it", "height_over_those_Å": 0.44, "Bader_charge_e": -0.93, "Löwdin_charge_e": -0.76, "F–Mg": {"length_Å": 2.075, "range_Å": [2.05, 2.12], "ICOHP_eV": -1.04, "ICOBI": 0.08}}, {"atoms": "3 F, bonded to 2 Mg", "height_over_those_Å": 0.94, "Bader_charge_e": -0.89, "Löwdin_charge_e": -0.8, "F–Mg": {"length_Å": 1.9, "ICOHP_eV": -1.46, "ICOBI": 0.13}}], "lowest_and_highest_added_atom_over_the_starting_top_Å": [-2.32, 2.04], "mean_distance_to_the_nearest_like_added_atom_Å": {"F": 2.94}, "the_surface's_atoms": [{"atoms": "9 Mg, bonded to 1 F of the added atoms", "rise_Å": 0.02, "Bader_charge_e": [1.75, 1.76], "change_of_Löwdin_charge_e": 0.01, "back_bonds_an_atom": {"before": 6.0, "kept": 5.0, "lost_in_the_exchange": 1.0}, "kept_back_bonds": {"to": "F, O", "length_Å": [2.072, 2.066], "ICOHP_eV": [-1.36, -1.39], "ICOBI": [0.133, 0.139]}}, {"atoms": "3 lifted Mg, bonded to 2 F of the added atoms", "rise_Å": 2.06, "Bader_charge_e": [1.76, 1.8], "change_of_Löwdin_charge_e": 0.08, "back_bonds_an_atom": {"before": 6.0, "kept": 3.0, "broken": 1.0, "lost_in_the_exchange": 2.0}, "kept_back_bonds": {"to": "F", "length_Å": [1.964, 1.995], "ICOHP_eV": [-1.32, -1.16], "ICOBI": [0.106, 0.1]}}, {"atoms": "1 Mg, bonded to 3 F of the added atoms", "rise_Å": 0.04, "Bader_charge_e": [1.74, 1.77], "change_of_Löwdin_charge_e": 0.06, "back_bonds_an_atom": {"before": 6.0, "kept": 3.0, "lost_in_the_exchange": 3.0}, "kept_back_bonds": {"to": "O", "length_Å": [2.098, 2.094], "ICOHP_eV": [-1.39, -1.38], "ICOBI": [0.141, 0.148]}}], "broken_back_bonds_in_the_cell": 3}, "levels_eV": {"about": "The edges are the highest filled and lowest empty levels on the mesh, from the vacuum over the top face. The whole slab's are often states of its untreated back, so the upper half's take only levels with a third or more of their weight above about the starting slab's middle, and can jump by 1 eV or more as a level crosses that share. They are a thin slab's, which may be surface states, and aren't the bulk's ionisation energy or electron affinity.", "edges": {"r²SCAN+rVV10": {"before": {"whole_slab": [-8.13, -1.89], "upper_half": [-8.13, -1.89]}, "after": {"whole_slab": [-7.84, -2.0], "upper_half": [-7.84, -2.0]}}, "HSE06": {"before": {"whole_slab": [-8.96, -1.81], "upper_half": [-8.96, -1.81]}, "after": {"whole_slab": [-8.68, -1.9], "upper_half": [-8.68, -1.9]}}}, "rise_of_the_vacuum_level_over_the_held_atoms'_potential": {"r²SCAN+rVV10": -0.17, "RPBE": -0.15, "rev-vdW-DF2": -0.14, "HSE06": -0.18}}, "other_structures": {"others_that_r²SCAN+rVV10_relaxed_to_within_0.01_to_0.2_eV_a_cell": 0}, "structure": {"about": "Relaxed in r²SCAN+rVV10, in Cartesian Å, and without its 24 deepest atoms.", "cell": [[10.276, 0.0, 0.0], [-5.138, 8.899, 0.0], [0.0, 0.0, 26.0]], "added": ["F 2.61 4.38 10.82", "F 5.05 2.97 10.82", "F 2.61 1.56 10.82", "F 5.19 2.97 6.46", "F 2.54 1.44 6.46", "F 2.54 4.50 6.46"], "others": ["Mg 4.26 4.42 9.88", "Mg 1.75 2.97 9.88", "Mg 4.26 1.52 9.88", "F 5.95 1.44 8.84", "F 5.95 4.50 8.84", "F 3.49 5.93 8.84", "F 3.49 0.01 8.84", "F 0.83 4.39 8.84", "F 0.83 1.55 8.84", "F 0.87 7.39 8.79", "F 8.53 2.97 8.79", "F -4.27 7.45 8.79", "F 3.42 2.97 8.76", "F 8.56 0.00 8.72", "F -1.71 5.94 8.72", "Mg 6.77 2.97 7.89", "Mg 1.75 0.07 7.89", "Mg 1.75 5.86 7.89", "Mg 4.31 7.38 7.78", "Mg -0.83 7.45 7.78", "Mg -0.84 4.41 7.78", "Mg 1.67 8.89 7.78", "Mg -0.84 1.53 7.78", "Mg 6.80 5.94 7.78", "O -2.54 7.48 6.61", "O 7.64 1.49 6.61", "O 0.03 5.88 6.61", "O 7.64 4.45 6.61", "O 0.03 0.06 6.61", "O 2.60 7.36 6.61", "O 5.20 6.04 6.51", "O -0.12 2.97 6.51", "O 0.06 8.80 6.51", "Mg 3.42 2.97 5.43", "Mg -1.71 5.94 5.39", "Mg 8.56 0.00 5.39", "Mg 5.99 4.54 5.39", "Mg 5.99 1.40 5.39", "Mg -1.64 8.86 5.39", "Mg 0.78 4.41 5.39", "Mg 3.50 5.98 5.39", "Mg 0.78 1.53 5.39", "Mg 8.49 2.97 5.39", "Mg -4.25 7.48 5.39", "Mg 0.89 7.36 5.39", "O 4.27 4.44 4.21", "O 4.27 1.50 4.21", "O 1.72 2.97 4.21", "O 1.72 0.02 4.18", "O 6.82 2.97 4.18", "O 1.72 5.91 4.18", "O -0.88 4.46 4.16", "O 9.40 1.48 4.16", "O 1.72 8.89 4.16", "O 4.29 7.44 4.16", "O -0.85 7.40 4.16", "O -3.41 5.95 4.16"]}, "run_times": ["r²SCAN+rVV10 relaxation of the starting surface in our DFT code, with other functionals' single points (84 atoms): 202 s on 16 vCPUs (AMD EPYC).", "r²SCAN+rVV10 relaxations of a gas in our DFT code, with other functionals' single points, 5 runs (2 to 3 atoms): 143 to 1,851 s each on 8 vCPUs (AMD EPYC, Intel Xeon).", "relaxations with the treatment undone, on the learned potential PET-MAD-S (1.6): 93 s on 16 vCPUs (Intel Xeon).", "HSE06 single points in our DFT code, from r²SCAN+rVV10's states (84 atoms): 457 s on 32 vCPUs (AMD EPYC).", "basin hopping on the learned potentials PET-MAD-XS and PET-MAD-S (1.6), 2 runs (87 atoms): 1,224 to 1,356 s each on 16 vCPUs (AMD EPYC).", "random changes to structures, with no calculation: 8 s on 4 vCPUs (AMD EPYC).", "relaxations with a learned potential, and not DFT (87 atoms): 22 s on one shared H100.", "r²SCAN+rVV10 relaxations of a coverage's candidates in our DFT code, with other functionals' single points (87 atoms): 803 s on 16 vCPUs (Intel Xeon).", "r²SCAN+rVV10 relaxations of the surfaces that products leave behind, in our DFT code, with other functionals' single points (84 atoms): 668 s on 16 vCPUs (Intel Xeon).", "HSE06 single points in our DFT code, from r²SCAN+rVV10's states (87 atoms): 37 s on one H100."]}